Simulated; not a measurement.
{"formula": "Na2LiInBr4", "space_group": "Cmcm", "property": "band gap", "method": {"name": "HSE06, without phonons or spin–orbit coupling, but for the values that name the coupling", "program": "dft"}, "notes": ["HSE06's band edges were sought on its k-mesh, at points where the ground state's bands lie at or near their edges, and where its own levels pointed to a narrower gap. So a place that symmetry doesn't fix is usually taken from those bands, and is only rough.", "Coordinates of k are in the reciprocal axes of the conventional cell."], "structure": {"cell": {"a": 4.229, "b": 14.342, "c": 14.5}, "sites": [["Na", "8f", 0, 0.3727, 0.0505], ["Li", "4c", 0, 0.8436, 0.25], ["In", "4c", 0, 0.119, 0.25], ["Br", "4a", 0, 0, 0], ["Br", "4c", 0, 0.436, 0.25], ["Br", "8f", 0, 0.2627, 0.6167]], "relaxed_in": "r²SCAN+rVV10", "starting_structure": "a calculated one from the Alexandria database"}, "values": {"band_gap_eV": 4.22, "gap_type": "indirect", "valence_top_at": "zone-boundary point k = (0, 1, 0.5)", "conduction_bottom_at": "zone-boundary point k = (0.5, 0.5, 0)", "least_direct_gap_eV": 4.26, "least_direct_gap_at": "near k = (0, 1, 0.33)", "band_gap_with_spin_orbit_eV": 4.17}, "ground_state": {"method": "r²SCAN+rVV10", "program": "dft", "energy_above_hull_meV_per_atom": 40, "band_gap_eV": 3.75, "magnetic_order": "none"}, "notes_on_the_results": {"notes": ["The gap with spin–orbit coupling is HSE06's, less the 0.05 eV that the coupling takes from the gap in r²SCAN on this structure."], "on_the_method": {"known_error": "In our tests on ten ionic halides to which it gave 4 to 6 eV, HSE06 was 1.1 to 2.6 eV narrower than the measured band gap."}}, "run_times": {"this_property": ["HSE06 single point with band energies (16 atoms, 12 k-points, bands at 4 k-points): 15 s on 16 vCPUs (Intel Xeon).", "r²SCAN single point, 2 runs (16 atoms): 12 s (24 k-points) and 34 s (96 k-points) on 4 vCPUs (Intel Xeon).", "r²SCAN single point with band energies, 2 runs (16 atoms, 24 k-points): 9 s (bands at 60 k-points) and 12 s (bands at 29 k-points) on 16 vCPUs (Intel Xeon).", "r²SCAN+SOC single point with band energies (16 atoms, 24 k-points, with a search for the band edges over many further k-points): 22 s on 16 vCPUs (Intel Xeon).", "Together these used 19 vCPU-minutes.", "Of these, the runs added for a study of the band edges with spin–orbit coupling (methods run: r²SCAN, r²SCAN+SOC) used 15 vCPU-minutes.", "A calculation may also rest on runs that weren't added for it."]}}